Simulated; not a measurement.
{"formula": "NbN", "space_group": "P6_3/mmc", "property": "orbital make-up of the electronic states", "method": {"name": "r²SCAN, with Löwdin's projections of the states", "program": "our DFT code", "known_error": "In our tests on 61 crystals, our DFT code and VASP agreed within 0.05 eV on a centre and 1 point on a share nine times in ten, but another choice of orbitals often changes a share by 10 to 60% of itself, and typically moves a centre by 0.1 eV, or by 0.3 for an early metal's d and 0.7 for a metal's p."}, "notes": ["Our DFT code projects the states on free atoms' orbitals, made orthogonal by Löwdin's method, and our own script averages over energy, so counts and shares are approximate.", "A shell's centre is the mean energy of the middle 80% of its filled states, over all its element's atoms, and its marks are the means around their 10% and 90% points. Its count includes its share of the bonds, so a formally empty shell has one too.", "What a shell has below the lowest energy that is counted, as in the 2s bands of N, O and F, is left out, so its count can be short.", "Energies are from the Fermi level, and states are counted down to −12 eV. A shell may have gaps between its marks, so its centre is a mean and needn't be a level. Weight in a distant band can pull a mark far out, and the centre too.", "Densities of states are of both spins, and are converged to about 5%, except beside narrow peaks and in dips. Those at the Fermi level are averaged over about 0.1 eV, so beside a steep edge they take in its tail.", "The rest of the states lies in shells that aren't named, such as most elements' outer s, or in no orbital, as between the atoms. Most metals' empty p shells aren't projected on, so their neighbours' counts and shares take in part of that weight.", "The remaining notes are on the crystal's structure and ground state.", "A real form can lie above another if it is made at high pressure or temperature. DFT can also misrank two forms, as r²SCAN puts rutile above anatase, and hcp Co above bcc."], "structure": {"cell": {"a": 2.97, "c": 5.58}, "sites": [["Nb", "2c", "1/3", "2/3", 0.25], ["N", "2a", 0, 0, 0]], "relaxed_in": "r²SCAN", "starting_structure": "a measured one from the Crystallography Open Database"}, "values": {"filled_shells": {"Nb 4d": {"electrons_per_atom": 3.5, "centre_eV": -4.1, "lower_mark_eV": -7.4, "upper_mark_eV": -0.7}, "N 2p": {"electrons_per_atom": 4.1, "centre_eV": -5.82, "lower_mark_eV": -7.6, "upper_mark_eV": -3.5}}, "states_at_the_fermi_level_per_eV_per_atom": 0.17, "mean_states_per_eV_per_atom_in_ranges_from_the_fermi_level": {"−1.5 to 0 eV": 0.34, "−0.3 to 0 eV": 0.23, "0 to 0.3 eV": 0.14, "0 to 1.5 eV": 0.23}, "shares_at_the_fermi_level_percent": {"Nb 4d": 81, "N 2p": 13, "the rest": 5}, "states_at_the_fermi_level_per_eV_per_atom_of_its_element": {"Nb 4d": 0.28, "N 2p": 0.046}}, "ground_state": {"method": "r²SCAN", "program": "our DFT code", "energy_above_hull_meV_per_atom": 27, "magnetic_order": "none"}, "notes_on_the_results": {"notes": ["Within 1.5 eV of the Fermi level the density of states, per eV and atom and averaged over about 0.1 eV, is highest (0.60) at the upper end of that range. Within 1.5 eV of the Fermi level it is lowest (0.095) at +0.50 eV.", "The remaining notes are on the crystal's structure and ground state.", "The crystal lies 27 meV per atom above another structure of this formula, one built by analogy with a form of TaN, in space group P-62m."]}, "run_times": {"this_property": ["Our DFT code, r²SCAN single point with density of states (4 atoms, 1,372 k-points, 7,500-point k-mesh for the density of states): 12 s on 4 vCPUs (AMD EPYC)."]}}